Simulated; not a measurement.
{"material": "amorphous Ba₀.₆Ti₀.₄O₁.₄ on 4H-SiC", "family": "amorphous insulators on GaN and silicon carbide", "design": {"channel": "4H-SiC", "host": "Ba", "guest": "Ti", "share": 0.4, "nitrogen": 0}, "what": "one cell of amorphous Ba₀.₆Ti₀.₄O₁.₄", "formula": "Ba24Ti16O56", "method": "Quenched from the melt with the learned potential PET-MAD, which also gave the vibrations, and relaxed with its cell in r²SCAN (our DFT code). The gap with vibrations is from one snapshot, so its difference from the gap at rest is noisy. A gap is at Γ. It passes over one filled level for every 20 anions, and up to as many empty ones that are spread over fewer than ten atoms. The optical permittivity is from r²SCAN in VASP.", "check_against_measurements": {"summary": "Barriers for holes were compared with 18 photoemission values from three groups, mostly of simple oxides on GaN. A change of insulator within one group's values was 0.63 eV off, against 1.03 eV for predicting no change, but among the metal oxides alone it was hardly better than predicting no change. Barriers for electrons failed the same check (1.6 eV off, no better than no change), and oxynitrides, the interface's own dipole and the other properties are unchecked.", "properties": {"barrier for holes": {"bar": "missed, with an error in a change of 0.63 eV, where 0.5 was allowed and predicting no change gives 1.03", "least_change_taken_as_resolved": "0.65 eV"}}, "failed": {"barrier for electrons": "an error in a change of 1.63 eV, against a bar of 0.50 and 1.60 for predicting no change"}}, "known_limit": "Against 12 measured cases on GaN and SiC, ten of this method's conduction edges were within about 0.8 eV, as often high as low. MgO's was about 3 eV too low, and that of an oxide of Al and Ti 1.5 eV too high. So a change in the barrier for electrons between insulators was no better than predicting none.", "caveats": ["By our own rule, a cell is partly crystallised if its cations' strongest Bragg peak is over half a perfect crystal's. Glassy ones have 0.15 to 0.4 of it, and some lie between.", "The hybrid's gaps of these glasses can miss those of real films by about 2 eV either way. Silica's is 9.9 eV against a measured 8.9 (Afanas'ev and Stesmans, 2000), and MgO's barriers on GaN are 2.3 eV for holes and 0.1 for electrons, against a measured 1.2 and 2.8 (Supardan and colleagues, 2019)."], "quench_ps": 13.8, "partly_crystallised": false, "density_g_cm3": 4.576, "optical_permittivity_zz": 3.452, "gap_ev": {"r2scan": 3.502, "hse06": 4.544, "dielectric_dependent_pbe0": 5.62, "dielectric_dependent_pbe0_with_vibrations": 5.444}, "cations": {"Ba": {"anions_around": 6.042, "median_bond_angstrom": 2.723}, "Ti": {"anions_around": 4.562, "median_bond_angstrom": 1.845}}, "largest_force_left_ev_angstrom": 0.049, "structure_from_learned_potential": {"lattice_angstrom": [[12.143, 0.0, 0.0], [0.0, 12.143, 0.0], [0.0, 0.0, 12.143]], "sites_fractional": [["Ti", 0.0038, 0.9227, 0.9928], ["Ba", 0.3103, 0.8048, 0.4564], ["O", 0.2829, 0.1381, 0.4753], ["Ba", 0.9441, 0.14, 0.7109], ["O", 0.4309, 0.8521, 0.8235], ["O", 0.5247, 0.3549, 0.0915], ["O", 0.1753, 0.4599, 0.8435], ["Ba", 0.9123, 0.284, 0.0625], ["O", 0.879, 0.8628, 0.9249], ["Ti", 0.6654, 0.1535, 0.8252], ["O", 0.7426, 0.2428, 0.7409], ["O", 0.7154, 0.3948, 0.9727], ["Ba", 0.6065, 0.4179, 0.7368], ["Ti", 0.5015, 0.8384, 0.2521], ["O", 0.0694, 0.0012, 0.8819], ["O", 0.4788, 0.7294, 0.3502], ["O", 0.8506, 0.912, 0.6366], ["O", 0.2332, 0.2676, 0.7278], ["O", 0.5478, 0.2637, 0.6025], ["Ti", 0.1562, 0.0613, 0.4702], ["Ba", 0.7955, 0.7485, 0.1571], ["O", 0.4407, 0.8111, 0.116], ["Ba", 0.2142, 0.896, 0.7684], ["O", 0.2806, 0.3428, 0.2935], ["Ba", 0.6691, 0.4339, 0.3297], ["O", 0.5783, 0.5624, 0.1703], ["Ti", 0.9955, 0.0179, 0.2223], ["O", 0.7951, 0.5458, 0.7796], ["O", 0.9346, 0.5002, 0.9833], ["Ti", 0.6605, 0.2159, 0.5216], ["Ba", 0.9073, 0.7399, 0.756], ["Ti", 0.8014, 0.5135, 0.9258], ["Ti", 0.1942, 0.3503, 0.1721], ["Ba", 0.3604, 0.3638, 0.9319], ["O", 0.7686, 0.319, 0.4955], ["O", 0.3969, 0.9386, 0.6119], ["O", 0.5523, 0.1285, 0.1298], ["Ba", 0.8823, 0.4827, 0.5905], ["O", 0.2487, 0.4668, 0.0978], ["O", 0.0464, 0.1463, 0.5182], ["O", 0.0645, 0.8057, 0.055], ["Ba", 0.1159, 0.6031, 0.9849], ["Ba", 0.7186, 0.0643, 0.2662], ["Ba", 0.0351, 0.5864, 0.3412], ["O", 0.4098, 0.9452, 0.3014], ["O", 0.0099, 0.3524, 0.7024], ["O", 0.9123, 0.9074, 0.2737], ["Ba", 0.6675, 0.7207, 0.4525], ["O", 0.0661, 0.4454, 0.4789], ["O", 0.5472, 0.2269, 0.8924], ["O", 0.9906, 0.6757, 0.5642], ["O", 0.0518, 0.3752, 0.2079], ["O", 0.4323, 0.7167, 0.6253], ["Ti", 0.1199, 0.3311, 0.7966], ["Ba", 0.2434, 0.3517, 0.5133], ["Ti", 0.597, 0.4847, 0.047], ["O", 0.8083, 0.5962, 0.3506], ["O", 0.2161, 0.2278, 0.0771], ["O", 0.7264, 0.2709, 0.1683], ["O", 0.726, 0.1372, 0.9743], ["O", 0.5783, 0.5378, 0.5239], ["Ba", 0.9715, 0.8596, 0.476], ["Ti", 0.6251, 0.2393, 0.065], ["Ba", 0.1637, 0.5834, 0.6602], ["Ba", 0.2338, 0.8685, 0.1747], ["Ti", 0.7174, 0.9716, 0.6661], ["O", 0.1135, 0.7211, 0.8007], ["O", 0.1144, 0.0092, 0.3277], ["O", 0.9253, 0.1405, 0.2485], ["O", 0.6344, 0.8438, 0.6482], ["O", 0.6504, 0.8578, 0.2677], ["O", 0.068, 0.2254, 0.9023], ["O", 0.8893, 0.0051, 0.072], ["O", 0.6694, 0.9039, 0.0078], ["O", 0.5046, 0.522, 0.9387], ["Ba", 0.9601, 0.2863, 0.391], ["Ba", 0.4747, 0.0136, 0.9711], ["Ba", 0.3665, 0.5628, 0.2601], ["Ti", 0.157, 0.1212, 0.9762], ["O", 0.2799, 0.0768, 0.9123], ["O", 0.1541, 0.9396, 0.5571], ["O", 0.7183, 0.6121, 0.0015], ["O", 0.0965, 0.0287, 0.0923], ["O", 0.6014, 0.2018, 0.3869], ["O", 0.4035, 0.4782, 0.6817], ["Ba", 0.4108, 0.1642, 0.2971], ["Ba", 0.5399, 0.7278, 0.9536], ["O", 0.2058, 0.7082, 0.2915], ["Ba", 0.3972, 0.141, 0.6733], ["Ti", 0.7807, 0.9814, 0.9606], ["Ti", 0.4396, 0.5689, 0.5741], ["Ti", 0.4823, 0.8493, 0.6845], ["O", 0.7786, 0.025, 0.8074], ["O", 0.7148, 0.0713, 0.5529], ["O", 0.3265, 0.5601, 0.4783], ["O", 0.5822, 0.0429, 0.7524]]}, "structure_after_r2scan": {"lattice_angstrom": [[12.331, -0.281, 0.236], [-0.281, 12.208, 0.285], [0.236, 0.285, 11.968]], "sites_fractional": [["Ti", 0.0046, 0.9185, 0.9914], ["Ba", 0.3057, 0.8093, 0.4699], ["O", 0.2872, 0.1377, 0.4692], ["Ba", 0.976, 0.1115, 0.7127], ["O", 0.4405, 0.836, 0.8303], ["O", 0.5216, 0.3396, 0.0931], ["O", 0.176, 0.4525, 0.8456], ["Ba", 0.9115, 0.2808, 0.0504], ["O", 0.8841, 0.8683, 0.9167], ["Ti", 0.6847, 0.1611, 0.8195], ["O", 0.7679, 0.2587, 0.7391], ["O", 0.7092, 0.3938, 0.9723], ["Ba", 0.6124, 0.4218, 0.746], ["Ti", 0.4886, 0.8496, 0.254], ["O", 0.0809, 0.9981, 0.8788], ["O", 0.462, 0.735, 0.3527], ["O", 0.8541, 0.9251, 0.6291], ["O", 0.2531, 0.262, 0.74], ["O", 0.566, 0.2674, 0.6149], ["Ti", 0.1573, 0.0653, 0.466], ["Ba", 0.7921, 0.7618, 0.1622], ["O", 0.4305, 0.8195, 0.1185], ["Ba", 0.2238, 0.8874, 0.7789], ["O", 0.2659, 0.3421, 0.292], ["Ba", 0.6641, 0.4521, 0.3317], ["O", 0.5475, 0.5527, 0.1711], ["Ti", 0.9883, 0.0183, 0.2215], ["O", 0.7915, 0.5535, 0.786], ["O", 0.9297, 0.4963, 0.9795], ["Ti", 0.6629, 0.2239, 0.5149], ["Ba", 0.9081, 0.7404, 0.751], ["Ti", 0.7965, 0.5168, 0.9348], ["Ti", 0.1935, 0.3519, 0.1638], ["Ba", 0.3635, 0.3716, 0.9201], ["O", 0.7696, 0.3308, 0.477], ["O", 0.3977, 0.933, 0.6236], ["O", 0.5568, 0.1182, 0.1274], ["Ba", 0.8843, 0.4441, 0.6169], ["O", 0.2543, 0.4737, 0.0918], ["O", 0.0633, 0.1624, 0.5117], ["O", 0.0611, 0.7999, 0.0533], ["Ba", 0.1123, 0.5962, 0.9823], ["Ba", 0.7116, 0.0713, 0.2758], ["Ba", 0.0108, 0.5979, 0.3474], ["O", 0.3967, 0.9493, 0.3061], ["O", 0.0425, 0.3387, 0.6911], ["O", 0.9031, 0.9085, 0.2838], ["Ba", 0.6524, 0.732, 0.4528], ["O", 0.0465, 0.4429, 0.4691], ["O", 0.5675, 0.2261, 0.8916], ["O", 0.9769, 0.662, 0.5639], ["O", 0.0514, 0.3728, 0.1904], ["O", 0.4443, 0.7143, 0.6198], ["Ti", 0.1347, 0.3201, 0.7996], ["Ba", 0.216, 0.3398, 0.5138], ["Ti", 0.5892, 0.4772, 0.0534], ["O", 0.7899, 0.6279, 0.3319], ["O", 0.2206, 0.2306, 0.0711], ["O", 0.7258, 0.2673, 0.1632], ["O", 0.7385, 0.136, 0.9711], ["O", 0.5669, 0.5371, 0.5158], ["Ba", 0.9764, 0.8536, 0.4734], ["Ti", 0.6286, 0.2365, 0.0594], ["Ba", 0.1465, 0.5736, 0.6506], ["Ba", 0.2261, 0.8713, 0.1789], ["Ti", 0.7224, 0.9825, 0.6585], ["O", 0.1125, 0.7137, 0.7908], ["O", 0.104, 0.0117, 0.3293], ["O", 0.9218, 0.1393, 0.2385], ["O", 0.6362, 0.8553, 0.6437], ["O", 0.6359, 0.869, 0.2669], ["O", 0.0715, 0.2135, 0.9047], ["O", 0.8919, 0.9957, 0.0719], ["O", 0.6735, 0.9015, 0.0], ["O", 0.5152, 0.5187, 0.9361], ["Ba", 0.9563, 0.2833, 0.3776], ["Ba", 0.4859, 0.0104, 0.9631], ["Ba", 0.3478, 0.569, 0.2724], ["Ti", 0.1663, 0.1168, 0.98], ["O", 0.2877, 0.0631, 0.9273], ["O", 0.1446, 0.9507, 0.5687], ["O", 0.7175, 0.6053, 0.0216], ["O", 0.0967, 0.0229, 0.0937], ["O", 0.5891, 0.2119, 0.3899], ["O", 0.417, 0.4778, 0.7054], ["Ba", 0.4103, 0.1761, 0.2805], ["Ba", 0.5429, 0.723, 0.9747], ["O", 0.1884, 0.7191, 0.3173], ["Ba", 0.4072, 0.1404, 0.6617], ["Ti", 0.7873, 0.9833, 0.9558], ["Ti", 0.4366, 0.5632, 0.5834], ["Ti", 0.4867, 0.8423, 0.6866], ["O", 0.7877, 0.0325, 0.7998], ["O", 0.7208, 0.0819, 0.537], ["O", 0.3175, 0.5481, 0.4994], ["O", 0.5986, 0.0532, 0.7461]]}, "run_times": ["r²SCAN and HSE06 on the channel's crystal in our DFT code (8 atoms): 8 s on 16 vCPUs (Intel Xeon).", "melt, quench and vibrations of the glass with PET-MAD, 6 runs (96 atoms): 1,860 to 1,978 s each on 4 vCPUs (AMD EPYC).", "r²SCAN relaxation of the glass in our DFT code, 6 runs (96 atoms): 281 to 970 s each on 16 vCPUs (AMD EPYC, Intel Xeon).", "levels of the glass in our DFT code, once with HSE06 and twice with dielectric-dependent PBE0, 6 runs (96 atoms): 340 to 769 s each on 16 vCPUs (AMD EPYC, Intel Xeon).", "melt and quench of the insulator on the channel with PET-MAD, 10 runs (269 atoms): 822 to 2,001 s each on 16 vCPUs (AMD EPYC, Intel Xeon).", "r²SCAN relaxation of the stack in our DFT code, 10 runs (365 atoms): 262 to 728 s each on 16 vCPUs (AMD EPYC, Intel Xeon)."]}